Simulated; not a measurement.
{"property": "adsorption energy", "adsorbate": "NH2", "adsorbate_name": "amino radical", "adsorbate_formula": "H2N", "surface": "bare RuO₂(110)", "series": ["Adsorption of NHx on bare RuO₂(110), changing the number of H", "Adsorption of the radicals CH3, NH2, OH and F on bare RuO₂(110), changing the element", "Adsorption of NH2 on the bare (110) faces of rutile oxides, changing the metal"], "definition": "The energy of the slab with one adsorbate, less those of the relaxed clean slab and the free adsorbate, so that a negative one means binding. It has no zero-point, thermal or spin–orbit term.", "method": "Plane-wave PAW DFT, with a dipole correction and Gaussian smearing of 0.2 eV, extrapolated to none. r²SCAN+rVV10 relaxed the slabs at a cutoff of 570 eV with a shifted 2×2 mesh, and their energies are single points with a Γ-centred 3×3 mesh. rev-vdW-DF2, vdW-DF2 and RPBE each relaxed the lowest structure and its references again, with no search of its own (so a looser form may be lower in it) and with the slab scaled to its own lattice, at 510 eV (570 for vdW-DF2). The free adsorbate is in a box, at Γ with 0.01 eV of smearing. The DFT code's cutoffs are the middle of a smooth edge, and its single points have its search for lower electronic states. Its runs with the adsorbate are spin-polarised, with a free moment.", "slab": "The slab was cut from the bulk crystal, with 3 trilayers. The lowest is held at the bulk's places. Its cell has 72 O and 36 Ru, and one adsorbate on one side, which is 0.85 per nm².", "search": "The learned potential PET-MAD with D3 and another learned potential proposed poses from 208 starts and 24 further moves. DFT took a few steps in 10 trials, and went on to relax 2. The search was for the whole molecule, and didn't look for its reactions, whose products may lie much lower. Starts were put in contact, so a barrier may lie between the gas and a structure here.", "known_errors": "Against 5 measured energies of small molecules on RuO₂, IrO₂ and TiN, r²SCAN+rVV10 failed our check. It missed them by 0.47 eV on average (41% of their mean), mostly binding too strongly. The other methods' errors in the energies were 31% in rev-vdW-DF2, 17% in vdW-DF2 and 36% in RPBE. Against the RPA on its own structures, on Cu, Ru, Mo and TiN, r²SCAN+rVV10 bound molecules more strongly by 0.42 eV on average (44%, in 38 cases), and atoms and radicals by 0.45 eV (12%, in 17). rev-vdW-DF2 did so by 21% and 13%. In 70 random cases, two searches that were at least as thorough as this one differed by over 0.05 eV in five (by up to 1.2 eV, or about 50%), and in a sixth only one of them found a minimum with the molecule whole. So a lower structure is missed in a few per cent or more. In 25 cases, 1.3 to 2 times the area moved the energy by 0.02 eV on average (1%), and 0.19 at most. On ten metallic faces two more held layers moved CO's and O's energies by 0.06 eV on average (2%), and by 0.13 at most.", "notes": ["This slab's lowest state is magnetic in r²SCAN+rVV10, and more weakly so in RPBE, which wasn't checked against a measurement.", "That magnetism lowers the clean slab by 2.4 eV in r²SCAN+rVV10, which is probably much exaggerated."], "adsorption_energy_eV": {"r²SCAN+rVV10": -2.57, "rev-vdW-DF2": -2.78, "vdW-DF2": -2.37, "RPBE": -2.14}, "agreement": "The 4 functionals agree on the sign. They span 0.64 eV, or 25% of r²SCAN+rVV10's value.", "in_r²SCAN+rVV10": {"geometry": {"about": "A bond here is a distance within 0.4 Å of the sum of two covalent radii, or 0.3 Å with H.", "binding": "Its N is bonded to 1 Ru of the surface.", "bonds_to_the_surface": {"adsorbate N (which had bonds to 2 H) to surface Ru (which had 5 O among its neighbours)": {"ang": [1.88], "bond_index_ICOBI": [1.04]}}, "height_of_its_lowest_N_over_the_outermost_O_ang": 0.7, "its_most_changed_bonds_free_and_adsorbed_ang": {"N–H": [[1.026, 1.014], [1.026, 1.015]]}, "angles_free_and_adsorbed_deg": {"at its bonded N": [[102.8], [111.8]]}, "largest_move_in_the_slab_but_for_H_ang": {"Ru": 0.19}, "shortest_distance_to_its_periodic_images_ang": 9.9}, "parts_of_the_energy_eV": {"straining_the_slab": 0.3, "straining_the_adsorbate": 0.06, "joining_the_two_in_those_shapes": -2.93}, "rVV10's_term_within_the_whole_eV": -0.17, "bader_charges_e": {"net_on_the_adsorbate's_atoms": -0.16, "at_its_closest_bonds_before_and_after": {"adsorbate N (which had bonds to 2 H)": [-0.67, -0.95], "surface Ru (which had 5 O among its neighbours)": [1.74, 1.84]}}, "dipole_of_the_free_adsorbate_debye": 1.77, "work_function_clean_and_covered_eV": [5.68, 5.34], "d_band_centre_of_the_clean_site_from_the_fermi_level_eV": {"Ru": -1.33}, "moments_muB": {"free_adsorbate": 1.0, "clean_slab": 10.1, "slab_with_the_adsorbate": 10.94, "of_which_on_the_adsorbate_by_hirshfeld": -0.04, "sum_of_the_slab's_atoms'_sizes_clean_and_covered": [43.8, 43.2]}, "vibrations": {"about": "Harmonic and unscaled. The slab is fixed. Modes against the surface are rough, and those under 100 cm⁻¹ aren't listed.", "free_per_cm": [3455, 3361, 1531], "adsorbed_per_cm": [3574, 3456, 1559, 773, 610, 572, 248, 238], "change_of_zero_point_energy_on_adsorption_eV": 0.17}, "other_relaxed_structures": [{"binding": "Its N is bonded to 2 Ru of the surface.", "closest_bonds": ["adsorbate N (which had bonds to 2 H) to surface Ru (which had 5 O among its neighbours), 2.21 Å", "adsorbate N (which had bonds to 2 H) to surface Ru (which had 5 O among its neighbours), 2.21 Å"], "energy_from_the_same_zero_eV": -1.95}], "structure": {"about": "In Å, from the slab's nearest atom, with z along the outward normal.", "cell_ang": [[11.253, 0.0, 0.0], [-4.165, 10.454, 0.0], [0.0, 0.0, 26.0]], "adsorbate": ["N 0.01 0.01 1.88", "H -0.68 0.49 2.44", "H 0.71 -0.45 2.44"], "nearest_atoms_of_the_slab": ["Ru 0.00 0.00 0.00", "O -0.64 1.89 -0.02", "O 1.99 0.11 -0.02", "O 0.64 -1.89 -0.02", "O -1.99 -0.11 -0.02", "O 1.76 2.60 1.16", "O -1.76 -2.60 1.16", "Ru 2.57 -1.75 -0.22", "Ru -2.57 1.75 -0.22", "O 0.00 0.00 -1.97"]}}, "as_the_other_functionals_relaxed_it": {"rev-vdW-DF2": {"lattice_longer_by_percent": 0.6, "bond_from_its_N_to_Ru_ang": 1.9}, "vdW-DF2": {"lattice_longer_by_percent": 3.1, "bond_from_its_N_to_Ru_ang": 1.93}, "RPBE": {"lattice_longer_by_percent": 1.7, "bond_from_its_N_to_Ru_ang": 1.91}}, "orbital_levels_from_the_vacuum_eV": {"about": "An empty level within 1.2 eV of the vacuum is left out.", "r²SCAN+rVV10": {"free_adsorbate": {"highest_filled": -7.51, "lowest_empty": -3.56}}}, "runs_below": "They are those on the slab with its adsorbate, and any that ran out of memory. The references' had like inputs, and are left out with their warnings. The first steps were stopped after six on purpose, which the DFT code can call a failure.", "run_times": ["relaxations with a learned potential, and not DFT (111 atoms): 15 s on one shared H100.", "search for poses with the learned potential PET-MAD-S 1.6.0 and D3 (111 atoms): 512 s on 16 vCPUs (AMD EPYC).", "r²SCAN+rVV10 first steps from several poses in the DFT code, 3 runs (111 atoms): 1,250 to 3,344 s each on 8 vCPUs (AMD EPYC, Intel Xeon).", "r²SCAN+rVV10 relaxation (111 atoms): 628 s on 8 vCPUs (Intel Xeon).", "run in the DFT code that needed more memory, 2 runs: 152 to 1,643 s each on 8 vCPUs (AMD EPYC, Intel Xeon).", "r²SCAN+rVV10 forces at displaced structures, for vibrations, in the DFT code (111 atoms): 1,882 s on 16 vCPUs (AMD EPYC).", "r²SCAN+rVV10 single point, 2 runs (111 atoms): 3,153 to 3,899 s each on 16 vCPUs (Intel Xeon).", "rev-vdW-DF2 relaxation (111 atoms): 270 s on 8 vCPUs (AMD EPYC).", "rev-vdW-DF2 single point (111 atoms): 410 s on 16 vCPUs (AMD EPYC).", "vdW-DF2 relaxation (111 atoms): 205 s on 16 vCPUs (AMD EPYC).", "vdW-DF2 single point (111 atoms): 1,864 s on 16 vCPUs (Intel Xeon).", "RPBE relaxation (111 atoms): 867 s on 8 vCPUs (Intel Xeon).", "RPBE single point (111 atoms): 377 s on 16 vCPUs (AMD EPYC)."]}